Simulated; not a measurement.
{"formula": "Gd2Cu2O2TeS", "space_group": "P4mm", "property": "orbital make-up of the electronic states", "method": {"name": "r²SCAN, with Löwdin's projections of the states", "program": "our DFT code", "known_error": "In our tests on 61 crystals, our DFT code and VASP agreed within 0.05 eV on a centre and 1 point on a share nine times in ten, but another choice of orbitals often changes a share by 10 to 60% of itself, and typically moves a centre by 0.1 eV, or by 0.3 for an early metal's d and 0.7 for a metal's p."}, "notes": ["Our DFT code projects the states on free atoms' orbitals, made orthogonal by Löwdin's method, and our own script averages over energy, so counts and shares are approximate.", "A shell's centre is the mean energy of the middle 80% of its filled states, over all its element's atoms, and its marks are the means around their 10% and 90% points. Its count includes its share of the bonds, so a formally empty shell has one too.", "What a shell has below the lowest energy that is counted, as in the 2s bands of N, O and F, is left out, so its count can be short.", "r²SCAN puts Gd's filled 4f states about 3 eV too high, and its empty ones too low.", "Energies are from the valence-band top, and states are counted down to −12 eV, or −17 for Te 5s. A shell may have gaps between its marks, so its centre is a mean and needn't be a level. Weight in a distant band can pull a mark far out, and the centre too.", "The shares of the highest filled and the lowest empty state are means over any states that are degenerate with them. Those within 0.3 eV can differ, since a flatter band nearby can outweigh that state.", "The d shell of Gd is wide enough to take in part of the neighbours' states, so its weight in the filled states can be too high.", "These states are calculated without spin–orbit coupling, which would split Gd 4f and Te 5p.", "The remaining notes are on the crystal's structure and ground state.", "The gap in r²SCAN is typically 20 to 30% too narrow, by our tests.", "With spin–orbit coupling a gap in r²SCAN is usually too narrow, so it needn't be nearer the real one than the gap without.", "r²SCAN can choose the wrong magnetic order, or give one to a crystal that really has none."], "caution": "Some of these results are doubtful; see the notes after them.", "values": {"filled_shells": {"Gd 5d": {"electrons_per_atom": 1.4, "centre_eV": -4.59, "lower_mark_eV": -6.4, "upper_mark_eV": -2.0}, "Gd 4f": {"electrons_per_atom": 7.1, "centre_eV": -4.94, "lower_mark_eV": -5.3, "upper_mark_eV": -4.3}, "Cu 3d": {"electrons_per_atom": 9.8, "centre_eV": -2.53, "lower_mark_eV": -4.1, "upper_mark_eV": -1.2}, "O 2p": {"electrons_per_atom": 4.8, "centre_eV": -4.31, "lower_mark_eV": -5.6, "upper_mark_eV": -3.0}, "Te 5s": {"electrons_per_atom": 1.7, "centre_eV": -11.65, "lower_mark_eV": -12.1, "upper_mark_eV": -8.3}, "Te 5p": {"electrons_per_atom": 4.8, "centre_eV": -3.06, "lower_mark_eV": -5.4, "upper_mark_eV": -0.6}, "S 3p": {"electrons_per_atom": 4.9, "centre_eV": -4.47, "lower_mark_eV": -6.3, "upper_mark_eV": -1.1}}, "shares_within_0.3_eV_of_the_valence_band_top_percent": {"Te 5p": 50, "Cu 3d": 28, "S 3p": 10, "Gd 5d": 6, "O 2p": 2, "Gd 4f": 1, "the rest": 2}, "shares_within_0.3_eV_of_the_conduction_band_bottom_percent": {"Gd 4f": 23, "Gd 5d": 16, "S 3p": 7, "Cu 3d": 7, "Te 5s": 1, "Te 5p": 1, "O 2p": 1, "the rest": 45}, "shares_of_the_highest_filled_state_percent": {"Te 5p": 48, "Cu 3d": 28, "S 3p": 14, "O 2p": 4, "Gd 5d": 3, "Gd 4f": 1, "the rest": 1}, "shares_of_the_lowest_empty_state_percent": {"Gd 5d": 12, "Cu 3d": 10, "S 3p": 10, "Te 5s": 2, "Gd 4f": 2, "Te 5p": 1, "the rest": 63}}, "structure": {"cell": {"a": 3.935, "c": 8.887}, "sites": [["Gd", "1a", 0, 0, 0], ["Gd", "1b", 0.5, 0.5, 0.257], ["Cu", "2c", 0.5, 0, 0.6767], ["O", "2c", 0.5, 0, 0.1288], ["Te", "1a", 0, 0, 0.4706], ["S", "1b", 0.5, 0.5, 0.8233]], "relaxed_in": "r²SCAN", "starting_structure": "a calculated one from the Open Quantum Materials Database"}, "ground_state": {"method": "r²SCAN", "program": "our DFT code", "energy_above_hull_meV_per_atom": 76, "magnetic_order": "ferrimagnetic", "kind_of_order_is_decided_in_this_method": false}, "notes_on_the_results": {"notes": ["The rest of the states lies in shells that aren't named, such as most elements' outer s, or in no orbital, as between the atoms. At the conduction-band bottom it is so large that the named shells are a poor description. Most metals' empty p shells aren't projected on, so their neighbours' counts and shares take in part of that weight.", "The remaining notes are on the crystal's structure and ground state.", "The magnetic order is undecided, since the lowest states are too close to rank with confidence. Its opposed Gd moments are equal, as in an antiferromagnet, and it counts as ferrimagnetic only because no symmetry relates their sites."]}, "run_times": {"this_property": ["Our DFT code, r²SCAN single point with density of states (8 atoms, 147 k-points, 1,372-point k-mesh for the density of states, spin-polarised): 20 s on 16 vCPUs (AMD EPYC)."]}}